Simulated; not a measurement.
{"formula": "Ba2PtO4", "space_group": "I4/mmm", "property": "plasma frequency and Fermi velocity", "method": {"name": "r²SCAN", "program": "The DFT code and BoltzTraP2 26.3.1", "known_error": "In our tests on 28 metals, its plasma frequencies missed the measured ones by 13% in the median and were mostly too high, most of all in the magnets Fe and FeSn, at 1.7 and 2.6 times the measured."}, "notes": ["BoltzTraP2 interpolated the bands from 525 irreducible k-points. The sums over the Fermi surface are at 300 K, without spin–orbit coupling. The plasma frequency is Drude's, unscreened. All electrons are taken to have one mean free path λ, which isn't calculated. Correlations that make electrons heavier are left out.", "These are the figures of the magnetic order that is given, and can change much with that order.", "The remaining notes are on the crystal's structure and ground state.", "Without a U, r²SCAN can turn an insulating oxide or halide with moments into a metal.", "r²SCAN can give a metal moments that are too large, or that the real one lacks, and can choose the wrong order."], "caution": "The crystal's structure or ground state is in some doubt; see the notes after the results.", "values": {"plasma_frequency_eV": 2.86, "rms_fermi_velocity_1e5_m_per_s": 3.23, "resistivity_times_mean_free_path_1e-16_ohm_m2": 25.9, "lowest_plasma_frequency_eV": 0.32, "highest_plasma_frequency_eV": 3.49, "resistivity_times_mean_free_path_along_best_axis_1e-16_ohm_m2": 17.5, "resistivity_times_mean_free_path_along_worst_axis_1e-16_ohm_m2": 640, "spin_polarisation_of_current_percent": 22}, "structure": {"cell": {"a": 4.081, "c": 13.208}, "sites": [["Ba", "4e", 0, 0, 0.356], ["Pt", "2a", 0, 0, 0], ["O", "4c", 0, 0.5, 0], ["O", "4e", 0, 0, 0.155]], "relaxed_in": "r²SCAN", "starting_structure": "a calculated one from the Alexandria database"}, "ground_state": {"method": "r²SCAN", "program": "dft", "energy_above_hull_meV_per_atom": 62, "magnetic_order": "ferromagnetic", "kind_of_order_is_decided_in_this_method": false}, "notes_on_the_results": {"notes": ["The plasma frequency is 3.49 eV in the ab plane and 0.32 along c, with a root mean square of 2.86.", "The resistivity times λ is 17.5 × 10⁻¹⁶ Ω m² in the ab plane and 640 along c, with a harmonic mean of 25.9.", "The mean plasma frequency is 2.23 eV for the majority spin and 1.79 eV for the minority spin, which add in squares. In these sums the two spins have 0.25 and 0.23 states per eV and atom, with root-mean-square velocities of 3.48 and 2.92 × 10⁵ m/s. With one relaxation time, the current's spin polarisation is 22%, in favour of the majority spin.", "The remaining notes are on the crystal's structure and ground state.", "The magnetic order is undecided, since the lowest states are too close to rank with confidence.", "The moments vanish in a run with spin–orbit coupling, so the magnetic order that is given may exist only without it."]}, "run_times": {"this_property": ["r²SCAN single point with band energies, 5 runs (7 atoms, 784 k-points, spin-polarised): from 13 s (bands at 87 k-points) to 21 s (bands at 320 k-points) on 16 vCPUs (AMD EPYC), summing to 85 s.", "BoltzTraP2, band interpolation and Boltzmann transport, 3 runs (7 atoms, 8 bands): from 10 s (180 irreducible k-points) to 13 s (87 irreducible k-points) on 4 vCPUs (AMD EPYC), summing to 34 s.", "Together these used 25 vCPU-minutes."]}}